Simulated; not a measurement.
{"formula": "MgAg5", "space_group": "C2/m", "property": "Bader charges", "method": {"name": "r²SCAN, with Bader's analysis of the density", "program": "our DFT code", "known_error": "In our tests on over 100 crystals, our DFT code's and VASP's mean charges of an element differed by 0.01 e in the median, and by about 0.3 e at most, in perchlorates, where our DFT code's match a calculation with all the electrons."}, "notes": ["Sites are numbered by element in the order of the structure's list, and are given only where an element's atoms differ by 0.05 e or more.", "A Bader charge is not an oxidation state: in a salt it's usually smaller, and in an alloy it also counts how the atoms share the space.", "Our own script averages the atoms' charges, and gives any maximum of the density on a bond between two like atoms of a non-metal or metalloid to those atoms.", "Electrons between the atoms, as in an electride, count as an atom's unless the density has a maximum there."], "values": {"mean_charges_e": {"Mg": 1.56, "Ag": -0.31}, "charges_of_unlike_sites_e": {"Ag1": -0.25, "Ag2": -0.41, "Ag3": -0.25}, "mean_basin_volumes_Å3": {"Mg": 6.2, "Ag": 19.6}}, "structure": {"cell": {"a": 5.037, "b": 8.736, "c": 5.033, "beta": 109.48}, "sites": [["Mg", "2a", 0, 0, 0], ["Ag", "2d", 0, 0.5, 0.5], ["Ag", "4g", 0, 0.3336, 0], ["Ag", "4h", 0, 0.1667, 0.5]], "relaxed_in": "r²SCAN", "starting_structure": "a calculated one from the Alexandria database"}, "ground_state": {"method": "r²SCAN", "program": "our DFT code", "energy_above_hull_meV_per_atom": 7, "magnetic_order": "none"}, "run_times": {"this_property": ["Our DFT code, r²SCAN single point with Bader charges (6 atoms, 840 k-points): 49 s on 4 vCPUs (Intel Xeon)."]}}